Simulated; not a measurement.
{"formula": "FeTiO4", "space_group": "I-4m2", "property": "magnetic moments under pressure", "method": {"name": "r²SCAN+U (U = 2.5 eV on Fe and 1.4 eV on Ti), from cells of slightly less and more volume with the shape and atoms relaxed, at 0 K", "program": "dft", "known_error": "In our tests of r²SCAN on three strongly magnetic metals, the net moment's fall with pressure was within 12% of the measured one in two of them, but three times too small in YFe₂, and in 29 crystals whose d ln m/d ln V was 1 or more, another meta-GGA found no magnetic order in half, and typically differed by a factor of two in the rest."}, "notes": ["The remaining notes are on the crystal's structure and ground state.", "r²SCAN+U can choose the wrong magnetic order, or give one to a crystal that really has none."], "caution": "The crystal's structure or ground state is in some doubt; see the notes after the results.", "values": {"log_moment_slope_with_log_volume": 0.31, "hydrostatic_bulk_modulus_GPa": 161}, "structure": {"cell": {"a": 3.788, "c": 9.371}, "sites": [["Fe", "2a", 0, 0, 0], ["Ti", "2c", 0, 0.5, 0.25], ["O", "4e", 0, 0, 0.2049], ["O", "4f", 0, 0.5, 0.0392]], "relaxed_in": "r²SCAN+U (U = 2.5 eV on Fe and 1.4 eV on Ti)", "starting_structure": "a calculated one from the Alexandria database"}, "ground_state": {"method": "r²SCAN+U", "program": "dft", "energy_above_hull_meV_per_atom": 131, "magnetic_order": "ferromagnetic", "kind_of_order_is_decided_in_this_method": false}, "notes_on_the_results": {"notes": ["With 2% less and more volume (steps of 0.02 in ln V), and the shape and atoms relaxed, in the same magnetic order, the pressure changes by +3.33 and −3.13 GPa, which is a bulk modulus of 161 GPa. Each 1% of volume changes a by 0.21% and c by 0.58%.", "The integral of the spin density's size, which is 0.72 μB per atom, changes by −0.60% when squeezed and by +0.66% when stretched, so d ln m/d ln V is 0.31. The net moment doesn't change.", "The remaining notes are on the crystal's structure and ground state.", "The magnetic order is undecided, since the lowest states are too close to rank with confidence.", "A distortion to a lower symmetry shifts atoms by up to 0.06 Å, which is averaged out in the structure that is given.", "The crystal comes out as a metal with its U, which suits insulators: a U favours moments, and an order of charges or orbitals that would open a gap can be missed."]}, "run_times": {"this_property": ["r²SCAN+U relaxation in a fixed cell, 7 runs (24 atoms, 400 k-points, spin-polarised): from 96 s (4 steps) to 6.0 min (6 steps) on 16 vCPUs, summing to 26 min."]}}